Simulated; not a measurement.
{"formula": "Sm3Mn4Sn4", "space_group": "Immm", "property": "magnetic ground state among collinear orders", "method": {"name": "r²SCAN", "program": "our DFT code", "known_error": "On metals of V to Ni other than oxides and halides in our tests, it told rightly whether a magnet has a net moment or is an antiferromagnet in 82 of 96, made strong magnets' net moments 14% too large on average, and gave moments to 13 of 22 that have no magnetic order. Its competing phases and elements may have used one too. Put on one zero, their energies agreed within 0.13 meV per atom in nine of ten, but about one magnetic run in fifty ended in another state."}, "notes": ["The moments are spins alone, and a site's is that within a sphere whose radius is about 0.4 of its atom's shortest bond.", "A label such as Sm2 counts that element's sites, in the structure's order.", "The values with spin–orbit coupling rest on a further run, with no atom moved and the spins started along c. All the others leave it out. That run, and the one without it on the same k-points, are VASP's in r²SCAN, since our DFT code can't add it with our PAW files that hold 4f electrons in the core. VASP's hold them there too.", "Sm is calculated as trivalent, with its 4f electrons held in the core, so their moment and levels are left out. Its PAW file is pslibrary's, regenerated with an added f projector that was set by agreement with VASP.", "The ground state's values with spin–orbit coupling are our DFT code's without it, plus the changes that VASP finds in r²SCAN, since our DFT code can't add it with our PAW files that hold 4f electrons in the core.", "r²SCAN can give a metal moments that are too large, or that the real one lacks, and can choose the wrong order.", "r²SCAN's large moments on Mn made several metals' volumes over 5% too large in our tests."], "caution": "Some of these results are doubtful; see the notes after them.", "values": {"magnetic_order_without_4f_moments": "antiferromagnetic", "kind_of_order_is_decided_in_this_method": true, "net_moment_without_4f_moments_μB_per_formula_unit": 0.0, "site_moments_without_4f_moments_μB": {"Sm2": [0.05, -0.05], "Mn": [3.95, -3.95]}, "with_spin_orbit": {"sizes_of_spin_moments_without_4f_moments_μB": {"Mn": 3.95}}, "without_it_on_the_same_k_points": {"sizes_of_spin_moments_without_4f_moments_μB": {"Mn": 3.95}}, "list_of_orders": [{"order": "spins opposed in none of the Mn–Mn pairs at 2.85 Å, all at 3.36 Å, none at 4.67 Å and none at 5.23 Å", "energy_meV_per_magnetic_atom": -107}, {"order": "the ground state's order (spins opposed in none of the Mn–Mn pairs at 2.85 Å, all at 3.36 Å, none at 4.67 Å and all at 5.23 Å)", "energy_meV_per_magnetic_atom": -106}, {"order": "spins opposed in none of the Mn–Mn pairs at 2.85 Å, half at 3.36 Å, none at 4.67 Å and all at 5.23 Å", "energy_meV_per_magnetic_atom": -44}, {"order": "spins opposed in none of the Mn–Mn pairs at 2.85 Å, half at 3.36 Å, all at 4.67 Å and all at 5.23 Å", "energy_meV_per_magnetic_atom": -39}, {"order": "spins opposed in all of the Mn–Mn pairs at 2.85 Å, none at 3.36 Å, all at 4.67 Å and none at 5.23 Å", "energy_meV_per_magnetic_atom": -21}, {"order": "parallel spins", "energy_meV_per_magnetic_atom": 0}]}, "structure": {"cell": {"a": 4.566, "b": 7.484, "c": 14.919}, "sites": [["Sm", "2a", 0, 0, 0], ["Sm", "4j", 0.5, 0, 0.3746], ["Mn", "8l", 0, 0.3122, 0.3254], ["Sn", "4h", 0, 0.1972, 0.5], ["Sn", "4i", 0, 0, 0.2179]], "relaxed_in": "r²SCAN", "starting_structure": "a calculated one from the Materials Project"}, "ground_state": {"method": "r²SCAN", "program": "our DFT code", "energy_above_hull_meV_per_atom": 0}, "notes_on_the_results": {"notes": ["By their coarse meshes of k-points, the list's energies can be several meV off.", "Spins are parallel out to 2.81 Å, and opposed in all of the Mn–Mn pairs at 3.34 Å and in none at 4.57 Å. The spins form alternating (001) layers, 2.2 to 5.2 Å apart.", "This is the lowest state found from 17 collinear starts. The list's distances and energies, per Mn, are from rougher runs with fewer k-points, on the structure relaxed from parallel spins. With the two compared states relaxed and with the full k-points, this state lies 109 meV per Mn below parallel spins. The order that is lowest in the list has no final run to set against this one, so the pattern of the opposed spins is in doubt. The list leaves out further states, from −35 up."]}}